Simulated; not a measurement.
{"material": "amorphous SiO₂/largely crystalline HfO₂ with an oxide layer of Al, at 10.9×10¹⁴ cations/cm²", "family": "thinner and thicker dipole layers between amorphous silica and largely crystalline hafnia", "design": {"dopant": "Al", "codopant": null, "share": 50, "cations": 12}, "added_cations_1e14_per_cm2": {"Al": 10.88}, "method": "Learned potentials made this structure. NEP89 quenched the two films, and PET-MAD relaxed them, and then, with every mass set to 25 u, melted the middle of the stack at 5000 K, held it at 3200 K for 4.5 ps, cooled it to 1400 K in 9 ps and then to 100 K, and relaxed it. r²SCAN at 500 eV (PAW, Γ point, dipole correction) then relaxed it for up to 12 steps, towards 0.12 eV/Å. Atoms tagged 0 stayed where the potentials put them, and those tagged 2 moved as one body. The undoped stacks' and crystalline oxides' values were calculated beforehand in the DFT code, with the same PAW files. A threshold shift is the vacuum step of a blank, which is the same stack with a layer of HfO₂, less this stack's. The blank's layer has as many cations as this one. What HSE06 adds to the blank is taken from a blank with eight. No cell was tested for whether bonds still join the silica to the hafnia.", "check_against_measurements": "At this dose the method failed its check. With La, Al and Y, mean shifts from the blank were 0.37 V off, where predicting no shift gives 0.29, though the three came out in the measured order. From the stack with no layer, which wasn't the check's zero, they were 0.20 V off. The measured values were interpolated or scaled from other doses, and the other elements and quantities are unchecked at this one. Measured with Al alone, in other stacks: +40 mV for each 10¹⁴/cm² (Suarez-Segovia et al., IEEE Electron Device Letters), and +0.12 V for 0.56 nm of its oxide (Zheng et al., IEEE Transactions on Electron Devices, 2022).", "limits": "There is no silicon channel, gate metal or fixed charge, and the layer was put at the interface by hand. The potentials have no explicit long-range electrostatics. PET-MAD's energies favour large dipoles more than r²SCAN's do, so it probably exaggerates differences between layers. The slab's free faces can set its gap. The melt's height is fixed by an assumed volume for each oxide, which the added thickness mostly repeats.", "note": "This is one small glass. Its step scatters from glass to glass by 0.6 to 1.2 V, depending on the layer, so only the mean of many is a prediction. A state's shares are as the DFT code divides it among the atoms, and another division would give other shares.", "zero_of_the_shifts": "The blank only adds HfO₂ to HfO₂, which should shift nothing, yet its vacuum step lies 0.41 ± 0.05 V from that of the stack with no layer, for an unknown cause. So the zero of these shifts is unsure by about that much, and those from the blank were mostly more negative than the measured ones.", "threshold_shift_of_all_cells_V": {"mean": 0.295, "standard_error": 0.088, "cells": 125, "mean_from_the_stack_with_no_layer": 0.718}, "r2SCAN": {"vacuum_step_hafnia_less_silica_eV": -1.358, "slab_gap_eV": 4.351, "highest_filled_state_shares": {"Si": 0.0, "O": 0.95, "Hf": 0.01, "Al": 0.04}, "lowest_empty_state_shares": {"Si": 0.0, "O": 0.4, "Hf": 0.6, "Al": 0.0}, "threshold_shift_V": -0.494, "largest_force_left_eV_per_angstrom": 0.671, "dopants": {"Al": {"effective_coordination_number": 4.22, "oxygen_bond_angstrom": 1.794, "share_of_its_oxygens_on_Si": 0.14, "share_of_its_oxygens_on_Hf": 0.86}}, "Si_O_Si_bridges": 44, "oxygens_on_one_Si": 8, "O_O_bonds": 0}, "structure_from_the_learned_potentials": {"cell_angstrom": [10.5, 10.5, 29.0], "elements": "Si O O O O O O Si O Si O O Si O Si Si O O O O O O O Si O Si Si Si O Si O O Si O Si O O O Si Si O O O O O O Si Si O O O O O O Si Si O O O O O Si Si O O O O Si O Si O Si Hf O O Hf O O Hf Hf Hf O O Hf O O Hf O O O O O O Hf Hf O O Hf O O O O O O O O Hf O O Hf O O Hf Hf O O Hf O O O O O O Hf O Hf O O O Hf O O O Hf Hf Hf Hf O O O O O Hf Hf Al Al Al O O Al O Al O O Al O Al O O O O O O O Al Al Al Al Al O O O O O", "tags": "111010101010111010011001010101100011111010010110000111001101001101000001211112221112221121212212111211121112221221221211222121111212212121212222111111111111111111111111111111", "positions_angstrom": [[7.161, 4.333, 11.953], [2.499, 10.228, 11.039], [9.767, 5.572, 13.69], [4.388, 4.452, 5.948], [2.77, 7.533, 11.153], [7.135, 4.186, 5.881], [2.617, 2.256, 11.71], [8.097, 5.47, 6.257], [5.855, 3.512, 12.431], [2.338, 1.19, 5.693], [6.513, 1.34, 9.677], [5.652, 2.505, 7.326], [6.021, 7.792, 9.452], [7.353, 6.871, 9.404], [0.115, 5.355, 12.311], [0.326, 8.301, 8.318], [8.52, 8.107, 12.013], [5.387, 7.601, 7.926], [7.51, 8.94, 6.86], [7.373, 0.356, 12.018], [4.16, 5.994, 12.678], [2.685, 3.723, 7.661], [7.8, 0.941, 7.45], [1.722, 3.415, 10.985], [9.202, 10.196, 5.304], [6.271, 0.225, 10.84], [0.176, 9.542, 5.636], [2.796, 6.074, 11.828], [9.549, 5.746, 5.556], [3.375, 1.068, 10.878], [10.021, 6.201, 11.074], [5.148, 8.707, 5.664], [6.307, 1.23, 8.098], [0.181, 9.492, 7.25], [1.876, 8.794, 10.731], [6.846, 5.918, 12.476], [9.616, 8.219, 9.403], [5.183, 7.025, 10.604], [7.33, 5.302, 8.978], [5.132, 10.328, 5.921], [5.851, 8.125, 13.02], [1.743, 5.409, 5.721], [5.978, 4.854, 8.162], [2.595, 4.798, 10.823], [0.517, 6.892, 7.528], [3.441, 1.634, 9.341], [5.463, 6.812, 12.186], [0.481, 6.482, 5.954], [0.49, 7.967, 5.168], [2.345, 2.781, 5.235], [3.814, 0.568, 5.375], [6.282, 9.293, 10.035], [1.671, 8.647, 9.138], [0.433, 3.823, 11.889], [2.765, 4.144, 6.09], [6.256, 7.944, 6.596], [7.456, 4.416, 10.345], [7.088, 1.57, 14.398], [8.501, 5.274, 7.832], [4.821, 0.63, 11.446], [6.557, 0.323, 5.258], [7.849, 10.387, 6.189], [8.063, 0.59, 13.478], [0.479, 8.668, 11.536], [1.267, 0.123, 5.063], [1.201, 2.822, 9.548], [5.297, 0.058, 7.546], [2.272, 2.344, 8.406], [1.971, 1.234, 7.276], [5.749, 4.013, 6.772], [7.004, 6.656, 5.977], [9.702, 7.82, 10.985], [9.874, 2.194, 23.502], [1.732, 9.267, 18.304], [1.676, 2.252, 18.379], [0.142, 5.74, 19.924], [7.055, 0.402, 20.082], [3.476, 3.943, 23.928], [2.033, 7.442, 22.406], [4.624, 5.692, 23.494], [3.11, 7.697, 18.617], [7.127, 4.191, 15.161], [1.7, 7.35, 20.121], [9.872, 5.694, 23.51], [5.874, 5.692, 21.909], [5.916, 0.441, 23.876], [0.258, 2.264, 19.849], [1.753, 3.949, 20.353], [8.724, 7.445, 23.937], [9.677, 0.452, 19.466], [8.727, 0.45, 23.936], [9.61, 5.13, 16.051], [8.725, 3.942, 23.932], [4.622, 9.189, 23.5], [5.996, 0.983, 16.24], [0.623, 9.187, 21.925], [4.29, 3.631, 19.512], [0.723, 3.925, 16.457], [6.715, 7.083, 15.588], [0.667, 3.945, 23.874], [4.303, 9.334, 18.39], [5.517, 9.708, 15.862], [8.792, 5.762, 18.763], [3.151, 9.19, 22.112], [7.088, 7.519, 20.308], [6.456, 1.898, 18.083], [0.258, 9.214, 19.746], [8.403, 2.195, 22.112], [0.667, 0.444, 23.875], [7.289, 7.444, 22.403], [1.725, 2.335, 15.186], [3.475, 7.442, 23.927], [9.874, 9.193, 23.512], [5.308, 5.47, 19.605], [8.402, 9.196, 22.125], [3.148, 5.692, 22.111], [9.263, 9.46, 16.243], [0.63, 2.193, 21.919], [6.876, 3.946, 20.166], [4.334, 0.637, 20.026], [0.622, 5.697, 21.923], [3.154, 2.191, 22.118], [5.916, 3.949, 23.875], [5.582, 2.138, 19.853], [3.476, 0.44, 23.931], [5.802, 9.093, 19.774], [9.491, 8.575, 18.027], [1.602, 0.456, 20.294], [4.566, 7.386, 19.978], [7.29, 0.445, 22.408], [9.682, 7.56, 20.223], [8.401, 5.695, 22.122], [5.915, 7.438, 23.871], [7.673, 7.794, 13.777], [7.287, 3.945, 22.403], [2.9, 0.438, 18.626], [4.622, 2.192, 23.507], [0.233, 0.091, 15.863], [5.876, 2.198, 21.924], [6.2, 5.415, 17.888], [0.666, 7.444, 23.884], [5.876, 9.188, 21.918], [2.038, 3.942, 22.402], [2.039, 0.441, 22.404], [5.625, 8.162, 16.616], [8.132, 1.05, 18.597], [3.363, 5.646, 16.376], [2.869, 3.888, 16.865], [4.683, 5.081, 15.442], [6.091, 3.106, 14.108], [7.97, 9.687, 14.386], [0.195, 1.444, 14.759], [7.938, 0.3, 16.979], [9.616, 0.97, 13.442], [2.592, 4.003, 18.754], [1.521, 6.012, 12.833], [8.824, 4.146, 14.589], [3.397, 5.661, 18.458], [4.838, 2.332, 15.048], [3.925, 1.262, 17.087], [9.673, 3.989, 20.422], [9.016, 2.638, 18.484], [8.348, 3.756, 12.867], [0.869, 4.813, 18.249], [10.494, 6.364, 15.17], [3.324, 2.449, 15.915], [8.292, 7.479, 18.948], [8.367, 4.126, 19.201], [6.236, 5.416, 16.092], [3.978, 7.354, 16.728], [6.751, 8.334, 18.063], [1.59, 5.777, 15.73], [9.816, 2.864, 15.306], [9.553, 7.808, 15.06]]}, "structure_after_r2SCAN": {"cell_angstrom": [10.5, 10.5, 29.0], "elements": "Si O O O O O O Si O Si O O Si O Si Si O O O O O O O Si O Si Si Si O Si O O Si O Si O O O Si Si O O O O O O Si Si O O O O O O Si Si O O O O O Si Si O O O O Si O Si O Si Hf O O Hf O O Hf Hf Hf O O Hf O O Hf O O O O O O Hf Hf O O Hf O O O O O O O O Hf O O Hf O O Hf Hf O O Hf O O O O O O Hf O Hf O O O Hf O O O Hf Hf Hf Hf O O O O O Hf Hf Al Al Al O O Al O Al O O Al O Al O O O O O O O Al Al Al Al Al O O O O O", "tags": "111010101010111010011001010101100011111010010110000111001101001101000001211112221112221121212212111211121112221221221211222121111212212121212222111111111111111111111111111111", "positions_angstrom": [[7.065, 4.142, 11.884], [2.315, 10.295, 11.066], [9.464, 5.79, 13.353], [4.388, 4.452, 5.948], [2.701, 7.607, 11.293], [7.135, 4.186, 5.881], [2.514, 2.331, 11.691], [8.097, 5.47, 6.257], [5.743, 3.272, 12.2], [2.338, 1.19, 5.693], [6.425, 1.268, 9.681], [5.652, 2.505, 7.326], [5.918, 7.679, 9.462], [7.298, 6.817, 9.462], [-0.041, 5.418, 12.143], [0.326, 8.301, 8.318], [8.368, 8.005, 11.876], [5.387, 7.601, 7.926], [7.51, 8.94, 6.86], [7.222, 0.124, 11.884], [4.014, 5.868, 12.657], [2.685, 3.723, 7.661], [7.8, 0.941, 7.45], [1.591, 3.456, 10.932], [9.202, 10.196, 5.304], [6.076, 0.122, 10.779], [0.176, 9.542, 5.636], [2.654, 6.08, 11.822], [9.549, 5.746, 5.556], [3.247, 1.098, 10.897], [10.016, 6.239, 10.836], [5.148, 8.707, 5.664], [6.307, 1.23, 8.098], [0.181, 9.492, 7.25], [1.774, 8.819, 10.789], [6.68, 5.702, 12.4], [9.544, 8.294, 9.315], [5.038, 6.81, 10.514], [7.338, 5.262, 8.984], [5.132, 10.328, 5.921], [5.774, 7.941, 12.887], [1.743, 5.409, 5.721], [5.978, 4.854, 8.162], [2.44, 4.855, 10.755], [0.517, 6.892, 7.528], [3.406, 1.635, 9.361], [5.317, 6.642, 12.106], [0.481, 6.482, 5.954], [0.49, 7.967, 5.168], [2.345, 2.781, 5.235], [3.814, 0.568, 5.375], [6.026, 9.191, 10.018], [1.64, 8.607, 9.194], [0.256, 3.861, 11.778], [2.765, 4.144, 6.09], [6.256, 7.944, 6.596], [7.491, 4.315, 10.31], [6.692, 1.225, 14.209], [8.501, 5.274, 7.832], [4.679, 0.599, 11.454], [6.557, 0.323, 5.258], [7.849, 10.387, 6.189], [7.778, 0.281, 13.374], [0.336, 8.676, 11.516], [1.267, 0.123, 5.063], [1.147, 2.815, 9.495], [5.297, 0.058, 7.546], [2.272, 2.344, 8.406], [1.971, 1.234, 7.276], [5.749, 4.013, 6.772], [7.004, 6.656, 5.977], [9.59, 7.835, 10.877], [9.153, 1.877, 23.225], [1.044, 8.939, 18.001], [0.675, 1.886, 17.912], [-0.509, 5.468, 19.638], [6.252, 0.097, 19.827], [2.755, 3.626, 23.652], [1.312, 7.124, 22.13], [3.903, 5.374, 23.218], [2.498, 7.509, 18.365], [6.625, 3.742, 15.038], [1.057, 7.063, 19.856], [9.151, 5.376, 23.233], [5.153, 5.375, 21.633], [5.195, 0.124, 23.599], [-0.51, 1.95, 19.558], [1.102, 3.55, 20.053], [8.003, 7.127, 23.66], [8.897, 0.13, 19.263], [8.006, 0.133, 23.66], [9.209, 4.757, 15.656], [8.004, 3.625, 23.655], [3.901, 8.872, 23.223], [5.412, 0.632, 15.957], [-0.098, 8.87, 21.648], [3.706, 3.593, 19.455], [0.272, 3.543, 16.343], [6.272, 6.654, 15.348], [-0.054, 3.628, 23.598], [3.623, 9.196, 18.327], [5.026, 9.352, 15.551], [8.244, 5.478, 18.4], [2.43, 8.873, 21.836], [6.414, 7.071, 19.996], [5.724, 1.557, 17.807], [-0.419, 8.924, 19.489], [7.682, 1.877, 21.836], [-0.054, 0.126, 23.598], [6.568, 7.126, 22.126], [1.281, 2.222, 14.912], [2.754, 7.124, 23.65], [9.153, 8.876, 23.235], [4.807, 5.312, 19.402], [7.681, 8.878, 21.849], [2.427, 5.375, 21.834], [8.855, 9.275, 16.092], [-0.091, 1.875, 21.642], [6.255, 3.69, 19.956], [3.322, 0.887, 19.49], [-0.099, 5.379, 21.646], [2.433, 1.873, 21.841], [5.195, 3.631, 23.598], [4.862, 1.957, 19.572], [2.755, 0.122, 23.654], [5.199, 8.749, 19.482], [8.852, 8.311, 17.834], [0.852, 0.136, 19.966], [3.916, 7.153, 19.767], [6.569, 0.127, 22.132], [8.993, 7.25, 19.991], [7.68, 5.378, 21.845], [5.194, 7.121, 23.594], [7.596, 7.408, 13.587], [6.566, 3.628, 22.126], [2.083, 0.238, 18.15], [3.901, 1.874, 23.23], [-0.069, -0.196, 15.747], [5.155, 1.881, 21.648], [5.764, 4.976, 17.7], [-0.055, 7.127, 23.608], [5.156, 8.87, 21.641], [1.317, 3.624, 22.125], [1.318, 0.123, 22.127], [5.176, 7.788, 16.241], [7.394, 0.748, 18.358], [2.871, 5.386, 16.249], [2.373, 3.523, 16.836], [4.149, 4.647, 15.369], [5.697, 2.718, 13.844], [7.733, 9.381, 14.252], [-0.14, 1.161, 14.657], [7.355, -0.009, 16.749], [9.306, 0.741, 13.336], [2.086, 3.93, 18.638], [1.352, 5.997, 12.785], [8.342, 3.593, 14.631], [2.877, 5.49, 18.19], [4.361, 1.998, 14.681], [3.27, 0.903, 16.635], [9.009, 3.73, 20.092], [8.224, 2.331, 18.285], [8.196, 3.585, 12.888], [0.388, 4.644, 18.017], [10.138, 6.091, 14.995], [2.907, 2.301, 15.62], [7.682, 7.155, 18.654], [7.66, 3.889, 18.884], [5.746, 5.023, 15.906], [3.521, 7.116, 16.514], [6.141, 7.988, 17.797], [1.185, 5.495, 15.587], [9.316, 2.362, 15.403], [9.169, 7.518, 15.126]]}, "run_times": ["melt and quench of 2 cells with the learned potential PET-MAD, 64 runs (174 atoms): 3,056 to 6,190 s each on 4 vCPUs (AMD EPYC).", "r²SCAN relaxation, 128 runs (174 atoms): 103 to 1,002 s each on 16 vCPUs (AMD EPYC, Intel Xeon).", "HSE06 single point, 4 runs (174 atoms): 357 to 930 s each on 16 vCPUs (AMD EPYC, Intel Xeon)."]}